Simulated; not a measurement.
{"formula": "Cs2Ni3S4", "space_group": "P6_3/mmc", "property": "Seebeck coefficient against doping and temperature", "of": {"carriers": "holes"}, "method": {"name": "Boltzmann equation at a constant relaxation time, on HSE06's bands with spin–orbit coupling, as our own script fitted them to its levels and r²SCAN's", "program": "The DFT code and BoltzTraP2 26.3.1", "known_error": "In our only tests with gaps over 1 eV in r²SCAN, on three oxides and TiCoSb, whose gaps reach 2.2 eV, it fell short of all 14 measured coefficients, typically by a third."}, "notes": ["BoltzTraP2 interpolated the bands from 73 k-points that symmetry leaves distinct, and misses further points near the edges by about 3 meV.", "Each mass is that of one parabolic band with as many holes and the same conductivity or Seebeck coefficient.", "While one sign of carrier conducts, the coefficient depends on how the relaxation time changes with energy, and not on its length. The second set of values has scattering in proportion to the density of states, which in doped crystals missed measurements by more, nearly always falling short, and sometimes had the wrong sign.", "The highest power factor is sought among the dopings of 10¹⁷ to 10²¹ per cm³ that give the coefficient the carriers' own sign, and leave the Fermi level within 0.5 eV of the gap.", "Doping only moves the Fermi level in the static crystal's bands, which is crude at 10²¹ per cm³. Phonon drag and polarons are left out, and whether the crystal can be so doped or so heated isn't calculated.", "The remaining notes are on the crystal's structure and ground state.", "The gap in r²SCAN+rVV10 is typically 20 to 30% too narrow, by our tests."], "caution": "Some of these results are doubtful; see the notes after them.", "structure": {"cell": {"a": 5.81, "c": 14.951}, "sites": [["Cs", "4f", "1/3", "2/3", 0.0877], ["Ni", "6h", 0.8337, 0.6674, 0.25], ["S", "4e", 0, 0, 0.1548], ["S", "4f", "1/3", "2/3", 0.6548]], "relaxed_in": "r²SCAN+rVV10", "starting_structure": "a calculated one from the Materials Project"}, "values": {"net_doping_per_cm3": [1e+18, 1e+19, 1e+20, 1e+21], "seebeck_coefficient_microvolt_per_K": {"300 K": [630, 431, 233, 59], "600 K": [692, 494, 296, 110], "900 K": [728, 530, 331, 136]}, "seebeck_coefficient_with_scattering_by_density_of_states_microvolt_per_K": {"300 K": [618, 420, 221, 41], "600 K": [674, 476, 278, 92], "900 K": [709, 510, 312, 118]}, "seebeck_coefficient_by_axis_microvolt_per_K": {"a": {"300 K": [630, 431, 233, 59], "600 K": [692, 494, 296, 110], "900 K": [728, 529, 331, 136]}, "c": {"300 K": [605, 408, 220, 154], "600 K": [770, 572, 380, 202], "900 K": [843, 649, 452, 256]}}, "conductivity_over_relaxation_time_1e18_per_ohm_m_s": {"300 K": [0.024, 0.24, 2.4, 19], "600 K": [0.021, 0.21, 2.1, 18], "900 K": [0.019, 0.19, 1.8, 17]}, "conductivity_over_relaxation_time_by_axis_1e18_per_ohm_m_s": {"a": {"300 K": [0.036, 0.36, 3.6, 29], "600 K": [0.032, 0.32, 3.1, 27], "900 K": [0.028, 0.28, 2.8, 25]}, "c": {"300 K": [8.8e-06, 8.7e-05, 0.00079, 0.009], "600 K": [9.7e-06, 9.7e-05, 0.00098, 0.014], "900 K": [1.4e-05, 0.00014, 0.0014, 0.017]}}, "fermi_level_below_the_valence_band_top_eV": {"300 K": [-0.14, -0.08, -0.01, 0.11], "600 K": [-0.32, -0.2, -0.07, 0.1], "900 K": [-0.51, -0.33, -0.15, 0.07]}, "conductivity_mass_in_electron_masses": {"300 K": [1.2, 1.2, 1.2, 1.5], "600 K": [1.3, 1.3, 1.3, 1.5], "900 K": [1.5, 1.5, 1.5, 1.7]}, "seebeck_mass_in_electron_masses": {"300 K": [2.9, 2.9, 2.7, 2.0], "600 K": [2.3, 2.3, 2.3, 2.0], "900 K": [2.0, 2.0, 2.0, 1.8]}, "highest_power_factor_over_relaxation_time_1e10_W_per_m_K2_s": {"300 K": 14, "600 K": 26, "900 K": 33}, "doping_at_that_power_factor_per_cm3": {"300 K": 2e+20, "600 K": 4e+20, "900 K": 6e+20}, "seebeck_coefficient_at_that_power_factor_microvolt_per_K": {"300 K": 174, "600 K": 171, "900 K": 181}, "gap_of_these_bands_eV": 2.37}, "ground_state": {"method": "r²SCAN+rVV10", "program": "dft", "energy_above_hull_meV_per_atom": 0, "magnetic_order": "none"}, "notes_on_the_results": {"notes": ["The bands are r²SCAN's, corrected by a fit to HSE06's own levels at 48 k-points. Near the edges the fit misses a point that is left out of it by about 10 meV, on average.", "The bands have a gap of 2.37 eV, against a gap of 1.16 eV in r²SCAN with spin–orbit coupling.", "Within 0.3 eV of their top, the valence bands have maxima at K (2 valleys, shared by 2 bands). Near the conduction band's bottom the fit misses one of HSE06's own levels by 28 meV. Valleys with a barrier of under 15 meV between them count as one.", "The values without an axis are for grains of all orientations side by side. It can conduct under 5% as well along c as it does at best, so the coefficient there is of little use."]}, "run_times": {"this_property": ["r²SCAN single point, 2 runs (18 atoms): 14 s (32 k-points) and 19 s (147 k-points) on 4 vCPUs (AMD EPYC).", "r²SCAN single point with band energies, 3 runs (18 atoms, 32 k-points): from 10 s (bands at 33 k-points) to 11 s (bands at 42 k-points) on 16 vCPUs (AMD EPYC), summing to 31 s.", "r²SCAN+SOC single point with band energies, 5 runs (18 atoms, 32 k-points): from 10 s (bands at 6 k-points) to 30 s (bands at 48 k-points) on 16 vCPUs (AMD EPYC), summing to 95 s.", "Gaussian-process model of a hybrid's correction to the bands, 4 runs: 1 to 2 s each on 4 vCPUs, summing to 5 s.", "HSE06+SOC single point with band energies, 7 runs (18 atoms, 18 k-points, bands at 6 k-points, light settings): 1.7 to 5.7 min each on 32 vCPUs, summing to 25 min.", "BoltzTraP2, band interpolation and Boltzmann transport (18 atoms, 16 bands, 73 irreducible k-points): 3 s on 4 vCPUs (AMD EPYC).", "BoltzTraP2, band interpolation and search for valleys (18 atoms, 16 bands, 73 irreducible k-points): 2 s on 4 vCPUs (AMD EPYC).", "Together these used 14 vCPU-hours."]}}